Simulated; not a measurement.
{"formula": "IrInGa2", "space_group": "Cmcm", "property": "relaxed structure and formation energy", "method": {"name": "r²SCAN", "program": "dft", "known_error": "On alloys and other crystals with few anions or none in our tests, it missed measured formation enthalpies by 0.05 eV per atom and volumes by 1.5% on average. Its competing phases and elements may have used any of our builds. Put on one zero, their energies agreed within 0.13 meV per atom in nine of ten, but about one magnetic run in fifty ended in another state."}, "notes": ["A learned potential took the relaxation's first steps, and DFT finished it. No distortion of lower symmetry was looked for, except any that an order of spins or orbitals brings, so the crystal may be unstable against one.", "The values with spin–orbit coupling rest on a further run, with no atom moved. All the others leave it out.", "The hull is built from a list of measured and predicted phases of these elements, in the same method. Most of those were relaxed by a learned potential and then loosely by DFT, which in a few left the potential's cell as it was.", "In our tests the cohesive energies of 22 transition metals missed by 0.4 eV per atom on average, and a compound carries its elements' errors in proportion.", "The states at the Fermi level are averaged over about 0.1 eV.", "The formation energy is relative to fcc Ir, tetragonal In and α-Ga.", "Our list of phases has no other structure of this formula, so none was compared."], "values": {"formation_energy_eV_per_atom": -0.354, "energy_above_hull_meV_per_atom": 29, "cohesive_energy_eV_per_atom": 4.15, "band_gap_eV": 0.0, "states_at_fermi_level_per_eV_per_atom": 0.29, "unenhanced_sommerfeld_coefficient_mJ_per_K2_per_mol_of_atoms": 0.69, "density_g_per_cm3": 10.55, "volume_Å3_per_atom": 17.57, "magnetic_order": "none", "formation_energy_with_spin_orbit_eV_per_atom": -0.344, "band_gap_with_spin_orbit_eV": 0.0, "states_at_fermi_level_with_spin_orbit_per_eV_per_atom": 0.29, "dimensions_of_bonding": 3, "is_polar": false, "nearest_neighbours_Å": {"Ir–Ga": 2.61, "Ir–In": 2.65}, "neighbours": {"Ir": "6 Ga (4 at 2.61 and 2 at 2.64 Å) and 3 In (1 at 2.65 and 2 at 2.76 Å)", "In": "3 Ir (1 at 2.65 and 2 at 2.76 Å) and 10 Ga (4 at 3.12, 4 at 3.16 and 2 at 3.21 Å)", "Ga": "3 Ir (2 at 2.61 and 1 at 2.64 Å), 3 Ga (2 at 2.77 and 1 at 2.84 Å) and 5 In (2 at 3.12, 2 at 3.16 and 1 at 3.21 Å)"}, "shortest_distances_of_other_pairs_Å": {"Ir–Ir": 3.75, "In–In": 3.75}, "lowest_mixture_of_other_formulas": [{"formula": "Ir4Ga9", "space_group": "I4_1/acd", "share_of_atoms": 0.722, "formation_energy_eV_per_atom": -0.486, "structure_is_by_analogy": true}, {"formula": "Ir2In9", "space_group": "P2_1/c", "share_of_atoms": 0.153, "formation_energy_eV_per_atom": -0.212, "structure_is_by_analogy": true}, {"formula": "In", "share_of_atoms": 0.125}], "energy_above_that_mixture_meV_per_atom": 29}, "structure": {"cell": {"a": 3.751, "b": 9.351, "c": 8.013}, "sites": [["Ir", "4c", 0, 0.2245, 0.25], ["In", "4c", 0, 0.9412, 0.25], ["Ga", "8f", 0, 0.3527, 0.5429]], "relaxed_in": "r²SCAN", "before_relaxation": {"source": "a calculated one from the Alexandria database", "space_group": "Cmcm", "cell": {"a": 3.77, "b": 9.476, "c": 8.091}, "sites": [["Ir", "4c", 0, 0.2243, 0.25], ["In", "4c", 0, 0.9414, 0.25], ["Ga", "8f", 0, 0.3543, 0.5422]]}}, "notes_on_the_results": {"notes": ["No lower state came from starting with parallel or opposed spins."]}, "run_times": {"relaxation_and_ground_state": ["The learned potential PET-MAD, first guess at the structure, which DFT may not use (8 atoms): 16 s on 4 vCPUs (AMD EPYC).", "r²SCAN single point, 7 runs (8 atoms): from 11 s (240 k-points, light settings) to 26 s (240 k-points, spin-polarised, light settings) on 4 vCPUs (AMD EPYC), summing to 2.0 min.", "r²SCAN single point, 4 runs (16 atoms, spin-polarised, light settings): from 9 s (120 k-points) to 13 s (144 k-points) on 16 vCPUs (AMD EPYC), summing to 46 s.", "r²SCAN relaxation, 2 runs (8 atoms): 12 s (288 k-points, 7 steps) and 14 s (640 k-points, 5 steps) on 16 vCPUs (AMD EPYC).", "r²SCAN single point with band energies (8 atoms, 384 k-points, bands at 270 k-points): 9 s on 16 vCPUs (AMD EPYC).", "r²SCAN single point with density of states (8 atoms, 144 k-points, 1,152-point k-mesh for the density of states): 23 s on 4 vCPUs (AMD EPYC).", "r²SCAN+SOC single point with density of states (8 atoms, 144 k-points, 1,152-point k-mesh for the density of states): 25 s on 16 vCPUs (AMD EPYC).", "Together these used 39 vCPU-minutes."]}}